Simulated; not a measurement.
{"formula": "SrZrF6", "space_group": "Cmme", "property": "surface energy and band edges", "of": {"face": "(1 1 1)", "termination": "F, with F at 0.54 Å and ZrF at 1.29 Å beneath it as cut"}, "method": {"name": "r²SCAN on a slab, with HSE06 for the band edges that are marked so", "program": "dft", "known_error": "In our tests on ten faces, ionisation energies were on average 0.4 eV off in HSE06 and 0.8 in r²SCAN, and up to 1.1 and 1.7 too low (MgO), and seven faces' affinities 0.3 and 0.4 eV off on average, and up to 0.9 and 1.2; the surface energy is untested."}, "notes": ["The band edges are the crystal's own, and leave out the face's states in the gap.", "The cut isn't flat, but goes round some atoms.", "The cut breaks 14.7 Sr–F (2.48 to 2.89 Å) and 3.7 Zr–F (2.22 Å) bonds per nm², for the two new faces together.", "The slab is bare and stoichiometric. A learned potential (PET-OMat) chose its cut and starting positions, from which r²SCAN relaxed it, with its middle held. A reconstruction may have been missed.", "The remaining notes are on the crystal's structure and ground state.", "The gap of a halide in r²SCAN is typically 25 to 35% too narrow, by our tests."], "caution": "Some of these results are doubtful; see the notes after them.", "structure": {"cell": {"a": 7.55, "b": 10.946, "c": 5.332}, "sites": [["Sr", "4g", 0, 0.25, 0.4531], ["Zr", "4a", 0.25, 0, 0], ["F", "8m", 0, 0.0764, 0.1543], ["F", "16o", 0.1888, 0.1281, 0.7385]], "relaxed_in": "r²SCAN", "starting_structure": "a calculated one from the Materials Project", "slab": {"atoms": 80, "thickness_A": 20.2, "surface_cell": {"a": 6.65, "b": 8.52, "gamma": 73.9}}}, "values": {"surface_energy_J_per_m2": 0.57, "ionisation_energy_eV": 9.44, "electron_affinity_eV": 2.26, "ionisation_energy_hse06_eV": 10.57, "electron_affinity_hse06_eV": 1.84, "gap_at_face_eV": 6.89, "filled_surface_states_above_valence_top_eV": 0.29, "tensile_surface_stress_averaged_over_directions_N_per_m": 1.2, "outer_atoms_move_out_from_slab_middle_A": {"F": 0.23}}, "ground_state": {"method": "r²SCAN", "program": "dft", "energy_above_hull_meV_per_atom": 0, "magnetic_order": "none"}, "notes_on_the_results": {"notes": ["The gap is wider than any in our tests, so the band edges may be off by more than in those.", "Another cut of this face gives 0.57 J/m²."]}, "run_times": {"this_property": ["The learned potential PET-OMat, first guess at the structure, which DFT may not use (16 atoms): 17 s on 4 vCPUs (AMD EPYC).", "The learned potential PET-OMat, screening and relaxations of candidate slabs, 3 runs (at most 128 atoms): from 2.4 min (1 face) to 12 min (14 faces) on 16 vCPUs (AMD EPYC), summing to 18 min.", "r²SCAN relaxation in a fixed cell, 3 runs (cell with vacuum): from 38 s (32 atoms, 12 k-points, 6 steps) to 66 s (64 atoms, 4 k-points, 7 steps) on 4 vCPUs, summing to 2.8 min.", "r²SCAN single point, 6 runs: from 10 s (16 atoms, 4×4×4 k-mesh) to 79 s (48 atoms, 12 k-points, cell with vacuum) on 4 vCPUs (Intel Xeon), summing to 3.1 min.", "r²SCAN relaxation in a fixed cell, 5 runs (cell with vacuum): from 40 s (48 atoms, 6 k-points, 6 steps) to 89 s (48 atoms, 12 k-points, 8 steps) on 16 vCPUs (Intel Xeon), summing to 5.4 min.", "r²SCAN single point, 8 runs (cell with vacuum): from 15 s (48 atoms, 4 k-points) to 72 s (80 atoms, 12 k-points) on 16 vCPUs (Intel Xeon), summing to 5.1 min.", "r²SCAN single point (32 atoms, 6 k-points, cell with vacuum): 32 s on 4 vCPUs (Intel Xeon).", "r²SCAN single point with band energies, 4 runs (cell with vacuum): from 69 s (48 atoms, 16 k-points, bands at 29 k-points) to 1.8 min (80 atoms, 12 k-points, bands at 20 k-points) on 16 vCPUs (Intel Xeon), summing to 5.9 min.", "r²SCAN single point with band energies, 2 runs (16 atoms, 36 k-points, bands at 1 k-point): 10 to 11 s each on 4 vCPUs (Intel Xeon).", "HSE06 single point with band energies (16 atoms, 36 k-points, bands at 1 k-point): 21 s on 16 vCPUs (AMD EPYC).", "HSE06 single point, 4 runs (cell with vacuum): from 47 s (32 atoms, 6 k-points) to 1.8 min (64 atoms, 4 k-points) on 16 vCPUs (Intel Xeon), summing to 4.9 min.", "Together these used 11 vCPU-hours.", "These runs were for 4 cuts of its faces together."]}}